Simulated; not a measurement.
{"material": "amorphous Sc₀.₉Sr₀.₁O₁.₄₅ on 4H-SiC", "family": "amorphous insulators on GaN and silicon carbide", "design": {"channel": "4H-SiC", "host": "Sc", "guest": "Sr", "share": 0.1, "nitrogen": 0}, "what": "one cell of amorphous Sc₀.₉Sr₀.₁O₁.₄₅", "formula": "Sc38Sr4O61", "method": "Quenched from the melt with the learned potential PET-MAD, which also gave the vibrations, and relaxed with its cell in r²SCAN (our DFT code). The gap with vibrations is from one snapshot, so its difference from the gap at rest is noisy. A gap is at Γ. It passes over one filled level for every 20 anions, and up to as many empty ones that are spread over fewer than ten atoms. Our DFT code is version 0.2.0, and VASP is version 6.6.1, in our patched build r10. PET-MAD gives forces in two ways, as the gradient of its energy and by a quicker direct prediction, which needn't agree with it. This cell was quenched with the gradient, and the glasses in the method's own check against measurements with the direct forces. The optical permittivity is from r²SCAN in VASP.", "check_against_measurements": {"summary": "Barriers for holes were compared with 18 photoemission values from three groups, mostly of simple oxides on GaN. A change of insulator within one group's values was 0.63 eV off, against 1.03 eV for predicting no change, but among the metal oxides alone it was hardly better than predicting no change. Barriers for electrons failed the same check (1.6 eV off, no better than no change), and oxynitrides, the interface's own dipole and the other properties are unchecked.", "properties": {"barrier for holes": {"bar": "missed, with an error in a change of 0.63 eV, where 0.5 was allowed and predicting no change gives 1.03", "least_change_taken_as_resolved": "0.65 eV"}}, "failed": {"barrier for electrons": "an error in a change of 1.63 eV, against a bar of 0.50 and 1.60 for predicting no change"}}, "known_limit": "Against 12 measured cases on GaN and SiC, ten of this method's conduction edges were within about 0.8 eV, as often high as low. MgO's was about 3 eV too low, and that of an oxide of Al and Ti 1.5 eV too high. So a change in the barrier for electrons between insulators was no better than predicting none.", "caveats": ["By our own rule, a cell is partly crystallised if its cations' strongest Bragg peak is over half a perfect crystal's. Glassy ones have 0.15 to 0.4 of it, and some lie between.", "The hybrid's gaps of these glasses can miss those of real films by about 2 eV either way. Silica's is 9.9 eV against a measured 8.9 (Afanas'ev and Stesmans, 2000), and MgO's barriers on GaN are 2.3 eV for holes and 0.1 for electrons, against a measured 1.2 and 2.8 (Supardan and colleagues, 2019)."], "quench_ps": 14.1, "partly_crystallised": false, "density_g_cm3": 3.796, "optical_permittivity_zz": 4.097, "gap_ev": {"r2scan": 4.254, "hse06": 5.471, "dielectric_dependent_pbe0": 6.178, "dielectric_dependent_pbe0_with_vibrations": 5.938}, "cations": {"Sc": {"anions_around": 5.789, "median_bond_angstrom": 2.103}, "Sr": {"anions_around": 6.5, "median_bond_angstrom": 2.461}}, "largest_force_left_ev_angstrom": 0.046, "structure_from_learned_potential": {"lattice_angstrom": [[10.989, 0.0, 0.0], [0.0, 10.989, 0.0], [0.0, 0.0, 10.989]], "sites_fractional": [["O", 0.4601, 0.9193, 0.8629], ["Sc", 0.8827, 0.4653, 0.2806], ["Sc", 0.3428, 0.8661, 0.7321], ["O", 0.9906, 0.0859, 0.7488], ["Sc", 0.6499, 0.2828, 0.8059], ["O", 0.109, 0.7675, 0.0623], ["O", 0.0333, 0.3596, 0.3289], ["Sc", 0.5554, 0.7661, 0.8925], ["O", 0.2913, 0.7288, 0.5893], ["O", 0.1114, 0.54, 0.6752], ["Sc", 0.221, 0.3662, 0.0267], ["O", 0.4677, 0.1791, 0.7346], ["O", 0.4526, 0.6807, 0.7713], ["O", 0.2248, 0.7322, 0.8469], ["Sc", 0.3624, 0.3164, 0.7988], ["Sc", 0.8806, 0.8053, 0.4225], ["O", 0.565, 0.6633, 0.5265], ["O", 0.6728, 0.4108, 0.6576], ["Sc", 0.5512, 0.856, 0.4663], ["O", 0.8507, 0.3246, 0.1632], ["O", 0.8393, 0.7962, 0.0771], ["Sc", 0.9722, 0.7053, 0.1776], ["O", 0.2926, 0.2124, 0.9568], ["Sr", 0.9208, 0.1497, 0.2772], ["O", 0.7662, 0.3291, 0.9339], ["O", 0.0576, 0.7874, 0.5015], ["O", 0.7638, 0.1413, 0.4252], ["O", 0.6316, 0.1316, 0.9222], ["O", 0.5161, 0.0273, 0.4137], ["O", 0.8334, 0.9107, 0.5734], ["Sc", 0.3618, 0.3737, 0.4911], ["Sc", 0.2384, 0.6361, 0.0204], ["Sc", 0.4104, 0.789, 0.1873], ["O", 0.3894, 0.4536, 0.6579], ["O", 0.024, 0.5955, 0.3282], ["O", 0.2989, 0.9327, 0.1494], ["O", 0.188, 0.2518, 0.7417], ["Sc", 0.1192, 0.9427, 0.1634], ["O", 0.284, 0.6503, 0.2461], ["Sc", 0.6511, 0.0451, 0.2884], ["Sr", 0.4429, 0.0608, 0.0195], ["O", 0.561, 0.9043, 0.1534], ["O", 0.8745, 0.6469, 0.571], ["O", 0.8847, 0.5595, 0.0975], ["O", 0.415, 0.6886, 0.0263], ["Sc", 0.1483, 0.1023, 0.6401], ["Sc", 0.8342, 0.502, 0.6856], ["O", 0.2374, 0.5221, 0.4555], ["Sc", 0.1391, 0.2316, 0.3921], ["Sc", 0.2218, 0.8495, 0.477], ["Sc", 0.8249, 0.6575, 0.9472], ["O", 0.6971, 0.8789, 0.8205], ["Sc", 0.1264, 0.1343, 0.8921], ["Sc", 0.6884, 0.771, 0.1864], ["O", 0.2517, 0.4716, 0.8795], ["Sc", 0.8726, 0.0893, 0.6019], ["O", 0.2881, 0.323, 0.3047], ["O", 0.923, 0.511, 0.8523], ["Sc", 0.5954, 0.0226, 0.7704], ["Sc", 0.1768, 0.4949, 0.2797], ["O", 0.7088, 0.8778, 0.3555], ["O", 0.7616, 0.0909, 0.1507], ["O", 0.1385, 0.0963, 0.2682], ["O", 0.5197, 0.4102, 0.8657], ["Sc", 0.6923, 0.2527, 0.0889], ["Sc", 0.0615, 0.6093, 0.5167], ["O", 0.9315, 0.7871, 0.8379], ["O", 0.2757, 0.2063, 0.5172], ["Sc", 0.5552, 0.5555, 0.6887], ["O", 0.9314, 0.3567, 0.6492], ["Sc", 0.3808, 0.6374, 0.4092], ["Sc", 0.0934, 0.8508, 0.8897], ["Sc", 0.9156, 0.4018, 0.0074], ["Sc", 0.0604, 0.3906, 0.7663], ["Sc", 0.4371, 0.1068, 0.564], ["Sc", 0.646, 0.5743, 0.3846], ["O", 0.9875, 0.8661, 0.276], ["O", 0.7109, 0.1548, 0.674], ["O", 0.2043, 0.9801, 0.803], ["Sr", 0.3547, 0.0903, 0.2909], ["Sc", 0.8136, 0.7847, 0.7026], ["O", 0.5448, 0.684, 0.2755], ["O", 0.0291, 0.1253, 0.5022], ["Sc", 0.5218, 0.518, 0.019], ["O", 0.6109, 0.4196, 0.1407], ["O", 0.7499, 0.4222, 0.4016], ["O", 0.7117, 0.6365, 0.7729], ["O", 0.056, 0.2987, 0.9475], ["Sc", 0.6873, 0.2832, 0.5107], ["O", 0.1258, 0.5036, 0.1011], ["O", 0.5105, 0.261, 0.4832], ["O", 0.3732, 0.4421, 0.1013], ["O", 0.2782, 0.9826, 0.5784], ["Sc", 0.4678, 0.3612, 0.2357], ["O", 0.0524, 0.0066, 0.0057], ["O", 0.532, 0.1886, 0.1958], ["Sc", 0.2746, 0.5952, 0.7292], ["Sr", 0.8279, 0.9928, 0.9642], ["O", 0.4767, 0.4783, 0.3832], ["O", 0.5071, 0.9347, 0.6296], ["O", 0.6502, 0.6617, 0.0152], ["O", 0.7974, 0.6603, 0.3068], ["O", 0.3822, 0.8268, 0.3825]]}, "structure_after_r2scan": {"lattice_angstrom": [[11.023, -0.137, -0.036], [-0.137, 10.892, 0.021], [-0.036, 0.021, 11.057]], "sites_fractional": [["O", 0.4525, 0.9295, 0.8606], ["Sc", 0.8829, 0.459, 0.2785], ["Sc", 0.3432, 0.862, 0.7331], ["O", 0.9915, 0.0949, 0.7483], ["Sc", 0.6506, 0.2867, 0.8074], ["O", 0.107, 0.7634, 0.0655], ["O", 0.0331, 0.354, 0.3309], ["Sc", 0.5411, 0.7802, 0.9235], ["O", 0.2892, 0.7246, 0.5905], ["O", 0.1066, 0.5268, 0.6677], ["Sc", 0.2232, 0.3593, 0.0226], ["O", 0.4694, 0.1828, 0.7347], ["O", 0.452, 0.6876, 0.7802], ["O", 0.2184, 0.7261, 0.8467], ["Sc", 0.3629, 0.3164, 0.7958], ["Sc", 0.883, 0.8135, 0.4259], ["O", 0.5697, 0.6705, 0.5317], ["O", 0.6696, 0.4188, 0.6598], ["Sc", 0.5525, 0.8582, 0.4651], ["O", 0.8566, 0.3182, 0.1614], ["O", 0.8368, 0.7955, 0.075], ["Sc", 0.9643, 0.7082, 0.1816], ["O", 0.2918, 0.2075, 0.9496], ["Sr", 0.9266, 0.1395, 0.2744], ["O", 0.7681, 0.3336, 0.9362], ["O", 0.0605, 0.7877, 0.4912], ["O", 0.7727, 0.1556, 0.4301], ["O", 0.6317, 0.1351, 0.925], ["O", 0.515, 0.0295, 0.415], ["O", 0.835, 0.9181, 0.5732], ["Sc", 0.3664, 0.3735, 0.4926], ["Sc", 0.2301, 0.6302, 0.0149], ["Sc", 0.4074, 0.7825, 0.1852], ["O", 0.3893, 0.457, 0.6582], ["O", 0.0239, 0.5907, 0.3249], ["O", 0.3028, 0.9319, 0.1532], ["O", 0.1883, 0.252, 0.7361], ["Sc", 0.1226, 0.9412, 0.1617], ["O", 0.2868, 0.6422, 0.2454], ["Sc", 0.6584, 0.0709, 0.3109], ["Sr", 0.4433, 0.0645, 0.0211], ["O", 0.5541, 0.8727, 0.0984], ["O", 0.8757, 0.6518, 0.568], ["O", 0.8849, 0.5583, 0.0978], ["O", 0.4064, 0.678, 0.0281], ["Sc", 0.1524, 0.0977, 0.639], ["Sc", 0.8352, 0.5081, 0.6856], ["O", 0.2376, 0.5192, 0.4535], ["Sc", 0.1427, 0.2302, 0.3928], ["Sc", 0.2277, 0.8482, 0.4784], ["Sc", 0.8201, 0.6544, 0.9463], ["O", 0.6926, 0.8796, 0.8256], ["Sc", 0.1258, 0.1301, 0.8877], ["Sc", 0.6877, 0.7785, 0.1844], ["O", 0.2553, 0.4711, 0.881], ["Sc", 0.8758, 0.1049, 0.6052], ["O", 0.2916, 0.3231, 0.3102], ["O", 0.9274, 0.5069, 0.8492], ["Sc", 0.5954, 0.0229, 0.7718], ["Sc", 0.1757, 0.4894, 0.2786], ["O", 0.7033, 0.8912, 0.3488], ["O", 0.755, 0.0871, 0.1563], ["O", 0.1417, 0.0967, 0.266], ["O", 0.5202, 0.4111, 0.8641], ["Sc", 0.6943, 0.2527, 0.0877], ["Sc", 0.0596, 0.6084, 0.5121], ["O", 0.9268, 0.7888, 0.8382], ["O", 0.2806, 0.2035, 0.5182], ["Sc", 0.555, 0.5659, 0.6971], ["O", 0.9097, 0.3435, 0.6453], ["Sc", 0.3798, 0.6356, 0.4089], ["Sc", 0.0907, 0.8462, 0.891], ["Sc", 0.9241, 0.4027, 0.007], ["Sc", 0.0483, 0.3755, 0.7578], ["Sc", 0.4415, 0.1084, 0.5666], ["Sc", 0.6501, 0.584, 0.3905], ["O", 0.9852, 0.8737, 0.2737], ["O", 0.7081, 0.1577, 0.6754], ["O", 0.1966, 0.9742, 0.7972], ["Sr", 0.3552, 0.0911, 0.2951], ["Sc", 0.8069, 0.7921, 0.7053], ["O", 0.5466, 0.6942, 0.2815], ["O", 0.0334, 0.1223, 0.5026], ["Sc", 0.5194, 0.5124, 0.0174], ["O", 0.6133, 0.4176, 0.1403], ["O", 0.7491, 0.4302, 0.4009], ["O", 0.7217, 0.6337, 0.7705], ["O", 0.0553, 0.2932, 0.9409], ["Sc", 0.6934, 0.2957, 0.5199], ["O", 0.1244, 0.4906, 0.0986], ["O", 0.517, 0.2647, 0.4829], ["O", 0.3759, 0.427, 0.1022], ["O", 0.284, 0.9806, 0.581], ["Sc", 0.4737, 0.3612, 0.2403], ["O", 0.0539, 0.0032, 0.0049], ["O", 0.5345, 0.187, 0.2028], ["Sc", 0.2702, 0.5897, 0.7288], ["Sr", 0.8255, 0.9933, 0.969], ["O", 0.4814, 0.4833, 0.385], ["O", 0.5104, 0.9362, 0.6288], ["O", 0.6483, 0.6539, 0.0112], ["O", 0.7994, 0.6723, 0.3066], ["O", 0.3812, 0.8262, 0.3815]]}, "run_times": ["r²SCAN and HSE06 on the channel's crystal in our DFT code (8 atoms): 8 s on 16 vCPUs (Intel Xeon).", "melt and quench of the insulator on the channel with PET-MAD, 10 runs (278 atoms): 946 to 2,512 s each on 16 vCPUs (AMD EPYC, Intel Xeon).", "r²SCAN relaxation of the stack in our DFT code, 10 runs (374 atoms): 227 to 465 s each on 16 vCPUs (AMD EPYC, Intel Xeon).", "melt, quench and vibrations of the glass with PET-MAD, on its energy's gradient, 6 runs (103 atoms): 3,755 to 3,875 s each on 4 vCPUs (AMD EPYC).", "r²SCAN relaxation of the glass in our DFT code, 6 runs (103 atoms): 94 to 370 s each on 16 vCPUs (AMD EPYC, Intel Xeon).", "levels of the glass in our DFT code, once with HSE06 and twice with dielectric-dependent PBE0, 6 runs (103 atoms): 201 to 324 s each on 16 vCPUs (AMD EPYC)."]}